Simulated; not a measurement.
{"material": "P-6m2 MoC(10-10) on Im-3m V(110)", "family": "joints between two conductors", "design": {"substrate": "V", "film": "MoC", "fit": 1}, "method": "One abrupt interface between two stoichiometric slabs in vacuum, at 0 K, with the film strained to the substrate. Each crystal was relaxed beforehand in r²SCAN+rVV10 in VASP. The learned potential PET-MAD ranked its faces and endings, and with D3 chose the arrangement, and but for a ferromagnet set the film's thinning and inner displacements and each slab's far face, which DFT holds as they are. r²SCAN+rVV10 in our DFT code (PAW, 480 eV, dipole correction) relaxed up to 6 Å on each side of the interface, and the same atoms of each slab alone, for up to three pairs of endings. The values are those of the pair with the highest work of separation less what its two cuts cost in the potential.", "check_against_measurements": {"summary": "The works were compared with published values for 30 pairs. The 6 pairs of solid elements, whose values rest on estimated surface energies, were 0.27 J/m² off (root mean square), but the 24 of a metal on a carbide, nitride or boride, mostly measured as liquid drops and then raised by 28% (the median by which the solid metals' calculated surface energies exceed their liquids' measured surface tensions), were 1.3 J/m² too high on average, and their differences hardly beat predicting none (1.15 against 1.26 J/m²). The work functions of 41 faces, nearly all of elements, were 0.31 eV off, and 0.11 eV too low on average. Works between other compounds, and the distance, are unchecked. About a fifth of the library was added after this comparison: most of its magnets, ordered alloys and semimetals, every crystal of over 24 atoms, and those with Pr, Nd or a noble gas.", "properties": {"work of separation": {"bar": "missed, with an error in a change of 1.18 J/m², against a bar of 0.45 and 1.44 for predicting no change", "least_change_taken_as_resolved": "1.45 J/m²"}, "contact potential": {"bar": "missed, with an error in a change of 0.41 eV, against a bar of 0.30 and 0.82 for predicting no change", "least_change_taken_as_resolved": "0.45 eV"}}}, "warnings": ["Nothing tests whether the two crystals would react, or whether this interface could be grown. Other faces, endings or oxygen contents can give very different values."], "substrate": {"formula": "V", "space_group": "Im-3m", "lattice_lengths_A": [2.979, 2.979, 2.979], "face": "(110)", "cells_in_the_ending": 1, "outer_planes_before_relaxing": "V, V at 2.1 Å", "bare_work_function_eV": 4.97}, "film": {"formula": "MoC", "space_group": "P-6m2", "lattice_lengths_A": [2.909, 2.909, 2.82], "face": "(10-10)", "cells_in_the_ending": 1, "outer_planes_before_relaxing": "C, Mo at 0.8 Å, C at 2.5 Å", "bare_work_function_eV": 5.29}, "fit": "3 cells of MoC(10-10) on 4 of V(110), with [1-210] along [001], in 25.1 Å² and 54 atoms; the film is strained by +2.4% and −0.4% in the plane and −0.6% along its normal", "values": {"work_of_separation_J_per_m2": 6.96, "shortest_distance_across_A": 1.87, "contact_potential_eV": 0.32}, "standard_errors": {}, "definitions": {"work_of_separation_J_per_m2": "The energy to part the interface into two relaxed slabs, with the film still strained.", "shortest_distance_across_A": "The shortest distance between an atom of the substrate and one of the film.", "contact_potential_eV": "The film's work function less the substrate's, on the bare faces that join."}, "search": ["the learned potential PET-MAD, with D3's dispersion, relaxed 32 placings, and has a work of separation of 7.30 J/m² for this one", "MoC ends, before relaxing and in one cell of its face, in C, Mo at 0.8 Å, C at 2.5 Å"], "other_endings": [], "bonding": "shortest distance across 1.87 Å (C–V, the film's atom first); contacts within 1.17 times their covalent radii and 0.7 Å of both atoms' shortest: C–V 27.9 per nm² at 1.87–2.18 Å, Mo–V 15.9 per nm² at 2.68–2.83 Å", "structure": {"cell_A": [[1.72, 2.432, 0.0], [-6.879, 4.864, 0.0], [0.0, 0.0, 35.84]], "symbols": "V V V V V V V V V V V V V V V V V V V V V V V V Mo C Mo C Mo C Mo C Mo C Mo C Mo C Mo C Mo C Mo C Mo C Mo C Mo C Mo C Mo C", "substrate_atoms": 24, "positions_from_the_learned_potential_A": [[-2.58, 3.64, 6.54], [-1.72, 4.86, 8.51], [-2.58, 3.65, 10.64], [-3.44, 2.43, 12.71], [-2.57, 3.66, 14.77], [-3.43, 2.44, 16.85], [-3.44, 6.07, 6.54], [-4.3, 4.86, 8.51], [-3.44, 6.08, 10.64], [-4.31, 4.87, 12.73], [-5.17, 3.67, 14.81], [-4.19, 4.81, 16.9], [-6.02, 6.07, 6.54], [-5.16, 7.29, 8.51], [-6.02, 6.08, 10.64], [0.0, 0.0, 12.75], [-6.01, 6.09, 14.85], [0.01, 0.02, 17.07], [0.0, 3.64, 6.54], [-0.86, 2.42, 8.51], [-0.0, 3.65, 10.64], [-0.85, 2.43, 12.73], [-1.7, 1.21, 14.8], [-0.94, 2.51, 16.9], [-4.86, 5.28, 29.3], [-6.87, 4.88, 28.62], [-5.72, 4.07, 26.9], [-6.01, 6.09, 26.06], [-4.86, 5.28, 24.39], [-6.86, 4.88, 23.56], [-5.71, 4.06, 21.92], [-6.01, 6.09, 21.18], [-4.87, 5.29, 19.46], [-6.86, 4.87, 18.97], [-0.27, 2.04, 29.3], [-2.28, 1.63, 28.62], [-1.13, 0.83, 26.9], [-1.42, 2.85, 26.06], [-0.27, 2.04, 24.39], [-2.28, 1.63, 23.56], [-1.14, 0.83, 21.92], [-1.44, 2.86, 21.03], [-0.26, 2.03, 19.46], [-2.21, 1.58, 18.4], [-2.57, 3.66, 29.3], [-4.57, 3.26, 28.62], [-3.43, 2.45, 26.9], [-3.71, 4.47, 26.06], [-2.57, 3.66, 24.39], [-4.57, 3.26, 23.56], [-3.43, 2.44, 21.85], [-3.69, 4.45, 21.03], [-2.56, 3.66, 19.25], [-4.64, 3.3, 18.4]], "relaxed_positions_A": [[-2.58, 3.64, 6.54], [-1.72, 4.86, 8.51], [-2.58, 3.65, 10.64], [-3.44, 2.43, 12.7], [-2.57, 3.65, 14.7], [-3.43, 2.44, 16.84], [-3.44, 6.07, 6.54], [-4.3, 4.86, 8.51], [-3.44, 6.08, 10.64], [-4.31, 4.87, 12.72], [-5.18, 3.67, 14.77], [-4.19, 4.8, 16.88], [-6.02, 6.07, 6.54], [-5.16, 7.29, 8.51], [-6.02, 6.08, 10.64], [0.0, 0.0, 12.72], [-6.01, 6.09, 14.82], [0.01, 0.01, 17.08], [0.0, 3.64, 6.54], [-0.86, 2.42, 8.51], [-0.0, 3.65, 10.64], [-0.85, 2.43, 12.72], [-1.69, 1.2, 14.77], [-0.95, 2.51, 16.88], [-4.87, 5.28, 29.27], [-6.87, 4.87, 28.6], [-5.73, 4.06, 26.87], [-6.01, 6.09, 26.04], [-4.86, 5.28, 24.37], [-6.87, 4.87, 23.54], [-5.71, 4.06, 21.88], [-6.01, 6.09, 21.16], [-4.88, 5.29, 19.42], [-6.87, 4.87, 18.95], [-0.28, 2.03, 29.27], [-2.29, 1.63, 28.6], [-1.14, 0.82, 26.87], [-1.42, 2.85, 26.04], [-0.28, 2.04, 24.37], [-2.28, 1.63, 23.54], [-1.15, 0.82, 21.88], [-1.44, 2.86, 21.01], [-0.26, 2.02, 19.42], [-2.23, 1.59, 18.38], [-2.57, 3.66, 29.27], [-4.58, 3.25, 28.6], [-3.43, 2.44, 26.87], [-3.72, 4.47, 26.04], [-2.57, 3.66, 24.37], [-4.57, 3.25, 23.54], [-3.43, 2.44, 21.82], [-3.7, 4.45, 21.01], [-2.57, 3.66, 19.24], [-4.63, 3.29, 18.38]], "largest_force_eV_per_A": 0.035}, "run_times": ["structure search with the learned potential PET-MAD and D3 (54 atoms): 94 s on 16 vCPUs (AMD EPYC).", "r²SCAN+rVV10 relaxation of a slab in our DFT code, 3 runs (24 to 54 atoms): 28 to 79 s each on 16 vCPUs (AMD EPYC).", "r²SCAN+rVV10 single point of a slab in our DFT code, 3 runs (24 to 54 atoms): 19 to 73 s each on 16 vCPUs (AMD EPYC)."]}